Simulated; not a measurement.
{"formula": "La3AgSiSe7", "space_group": "P6_3", "property": "point defect", "of": {"defect": "Si vacancy"}, "method": {"name": "r²SCAN supercell at one k-point, searched from several starting structures in PBEsol, corrected for its size, and set against HSE06's band edges", "program": "VASP 6.6.1, with our DFT code for the band edges and the permittivity, and pydefect 0.10.1 for the correction"}, "notes": ["Charges from +2 to −4 were calculated, in a supercell of 48 atoms whose images lie 10.9 Å apart. There, at one mean-value k-point, away from Γ, VASP relaxed 45 defect structures with PBEsol, and then, with r²SCAN, the best at each charge that the defect held. A relaxation stops, often at its first step in the second functional, once it is predicted to gain under 4 meV more in the first or 8 meV in the second, and that gain is counted. One that runs out of steps may have up to 50 meV left. The size correction (after Kumagai and Oba) uses a static permittivity of 15.5 to 16.1 by axis.", "At a charge of −2 or above, the vacancy's holes can bond the anions around it in many ways. So further starting structures brought those anions together, or moved one towards the empty site. The most promising new structures, if any, were also relaxed in r²SCAN, and count where it finds them clearly lower. A still lower one isn't ruled out. Much of the conduction-band bottom lies on La, whose 4f levels r²SCAN misplaces, so the defect's levels are less sure than usual.", "The remaining notes are on the crystal's structure and ground state.", "r²SCAN puts Cu's and Ag's filled d levels too high, so such a compound's gap is typically 0.6 to 1.1 eV too narrow, and can close."], "caution": "The crystal's structure or ground state is in some doubt; see the notes after the results.", "structure": {"cell": {"a": 10.9, "c": 6.103}, "sites": [["Ag", "2a", 0, 0, 0], ["La", "6c", 0.1247, 0.3578, 0.4606], ["Si", "2b", "1/3", "2/3", 0.8696], ["Se", "2b", "1/3", "2/3", 0.2381], ["Se", "6c", 0.0916, 0.266, 0.9745], ["Se", "6c", 0.1125, 0.5884, 0.7249]], "relaxed_in": "r²SCAN", "starting_structure": "a measured one from the Crystallography Open Database"}, "values": {"host_band_gap_eV": 2.36, "stable_charges": [2, 1, 0, -2, -4], "transition_levels": [{"charges": "+2/+1", "above_valence_band_eV": 0.75, "below_conduction_band_eV": 1.61}, {"charges": "+1/0", "above_valence_band_eV": 0.79, "below_conduction_band_eV": 1.57}, {"charges": "0/-2", "above_valence_band_eV": 1.11, "below_conduction_band_eV": 1.25}, {"charges": "-2/-4", "above_valence_band_eV": 1.66, "below_conduction_band_eV": 0.7}], "formation_energy_with_fermi_level_at_valence_band_top_eV": {"+2": 0.56, "+1": 1.31, "0": 2.1, "-1": 3.47, "-2": 4.32, "-4": 7.65}, "formation_energy_with_fermi_level_in_mid_gap_eV": 1.96, "growth_for_these_energies": {"favours_the_defect": "most", "chemical_potentials_from_elements_at_0_K_eV": {"Si": -1.71}, "in_equilibrium_with": ["solid AgSe₂ (structure by analogy)", "solid LaSe₂ from the Materials Project", "solid Ag₈SiSe₆ from Alexandria"]}, "opposite_growth": {"chemical_potentials_from_elements_at_0_K_eV": {"Si": 0.0}, "in_equilibrium_with": ["elemental Si"], "adds_to_formation_energy_eV": 1.71}, "unpaired_electrons": {"+2": 0, "+1": 1, "0": 0, "-2": 0, "-4": 0}, "capture_of_a_carrier": {"charge_before": -1, "captures": "hole", "zero_phonon_line_eV": 1.37, "relaxation_energy_eV": 0.97, "mean_phonon_energy_meV": 6, "huang_rhys_factor": 175.3, "classical_barrier_to_nonradiative_capture_eV": 0.04, "emission_peak_if_radiative_eV": null, "emission_width_at_300_K_eV": null}}, "ground_state": {"method": "r²SCAN", "program": "our DFT code", "energy_above_hull_meV_per_atom": 0, "magnetic_order": "none"}, "notes_on_the_results": {"notes": ["Aligned by the mean electrostatic potential, HSE06's valence-band top lies 0.27 eV below r²SCAN's, and its conduction-band bottom 0.13 eV above r²SCAN's, whose gap is 1.96 eV with the supercell's settings. Unless it is said below, a deep level stays put while those edges move, so its depth changes by that edge's shift.", "The level (0/−2) takes more than one electron at once (negative U), and there the charge −1 lies 0.26 eV higher. The level (−2/−4) takes more than one electron at once (negative U), and there the charge −3 lies 0.12 eV higher with its hole self-trapped (and its self-interaction taken out).", "At a charge of −4, its 4 nearest Se (at first 2.25 to 2.29 Å away) move about 0.2 Å outwards. At a charge of −2, one Se atom nearby moves 1.2 Å, and then has 1 Se at 2.41 Å. At a charge of 0, one Se atom nearby moves 1.6 Å towards the site, and then has 2 Se at 2.38 to 2.41 Å. At a charge of +1, with one unpaired electron and 78% of the atoms' spin on four Se, one Se atom nearby moves 2.3 Å, into the empty site, and then has 3 Se at 2.42 to 2.54 Å. At a charge of +2, one Se atom nearby moves 2.1 Å, into the empty site, and then has 3 Se at 2.41 Å.", "At a charge of −1 the defect can capture a hole from the valence-band top, which frees 1.37 eV. The atoms then move, by 7.4 amu^½ Å in mass-weighted distance, and give 0.97 eV to phonons, so the emission peaks at 0.41 eV. Of that relaxation, 0.10 eV is the correction for the cell's size, mostly for the ions' polarisation beyond it. The motion and its forces are only those within the cell. By the forces that set off that motion, the phonons' mean energy is 6 meV, and so the Huang–Rhys factor is 175. That makes the band 0.17 eV wide at half its height in the cold, and 0.53 eV at 300 K. The two states' parabolas cross 0.04 eV up, which is the classical barrier to capture without light. Any error in HSE06's gap passes into these energies. This capture is at the level (0/−1), 1.37 eV above the valence-band top and 0.99 eV below the conduction-band bottom. That isn't among the levels above, since the state at a charge of −1 misses being stable by 0.26 eV where it comes nearest. In that state, with one unpaired electron and 82% of the atoms' spin on two Se, one Se atom nearby moves 1.2 Å towards the site, and then has 1 Se at 2.40 Å. Stiff modes rule the phonons' mean energy, so the Huang–Rhys factor is a lower bound. By these energies so much of what the capture frees goes to phonons that it would hardly give light, so its peak and width are only for information. In our tests in GaN, this method's emission peaks were 0.15 to 0.9 eV too low.", "With the Fermi level at the valence-band top, the formation energy is 6.10 eV at a charge of −3. By these runs that charge is never stable.", "With the Fermi level less than 0.45 eV below the conduction-band bottom its energy is below zero, so it would form until it had pushed the Fermi level back.", "The size correction reaches 2.4 eV, so the energy at a charge of −4 is less sure. The charge +1 is stable by only 0.02 eV, which is within this method's error, so it may not be stable at all. At a charge of +1 and +2 it has in effect become Se on Si's site beside a vacancy of Se. No barrier to that change was calculated, so a plain vacancy may persist, with other levels. Only the nearest neighbours are listed, so longer bonds may be left out.", "The remaining notes are on the crystal's structure and ground state.", "Its volume ends 8% larger than in the measured structure from which it began, which is beyond the usual error."], "on_the_method": {"known_error": "This sort of defect wasn't checked systematically, but donors' levels deeper than 0.1 eV were 0.4 eV from measured ones on average, and anion vacancies' 0.6 eV; formation energies were 0.5 eV off for Schottky and Frenkel pairs, nearly all in halides, and a like calculation of neutral oxygen vacancies was 0.8 eV off."}}, "run_times": {"this_property": ["Our DFT code, r²SCAN single point (24 atoms, 36 k-points): 45 s on 4 vCPUs (Intel Xeon).", "Our DFT code, HSE06 single point with band energies (24 atoms, 36 k-points, bands at 2 k-points): 6.8 min on 32 vCPUs (Intel Xeon).", "Our DFT code, r²SCAN single point with band energies (24 atoms, 45 k-points, bands at 4 k-points): 52 s on 4 vCPUs (Intel Xeon).", "Our DFT code, r²SCAN DFPT Γ-point phonons, permittivity and Born charges with their ground state (24 atoms, 45 k-points, further k-points of its own for the field's response): 3.1 min on 16 vCPUs (AMD EPYC).", "pydefect, finite-size charge corrections, 52 runs: 2 to 4 s each on 4 vCPUs, summing to 2.1 min.", "Its runs, timed or not, include those on the perfect crystal, and any on an element, but not those behind its hull of competing phases."]}}